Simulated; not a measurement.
{"formula": "Rb3CeY2O6", "space_group": "C2/m", "property": "effective masses", "method": {"name": "r²SCAN+U without spin–orbit coupling or phonons, as the bare bands' conductivity masses, averaged over each edge's carriers at 300 K", "program": "The DFT code and BoltzTraP2 26.3.1"}, "notes": ["A carrier's mass is the harmonic mean over directions.", "The distance to the next band is the least at one k-point, among the states within 0.1 eV of the edge.", "A density-of-states mass is that of one band with both spins which would hold as many carriers.", "The moments are held in their order, which a real crystal may have lost at 300 K. Another order, even of nearly the same energy, can halve or double a heavy mass.", "Values are capped at 50 mₑ. A heavier mass is only rough, and the interpolation's noise can make it far too light.", "These masses can depend strongly on the U, and with the same U two codes differed by a quarter in one of our tests. Real carriers in such a crystal may hop as small polarons, which are left out.", "Coordinates of k are in the reciprocal axes of the conventional cell.", "The remaining notes are on the crystal's structure and ground state.", "In our tests on UO₂, CeO₂ and CeF₃, the gap in r²SCAN+U was about 1 to 3 eV too narrow (against the measured gaps in Chen and Kaltsoyannis, J. Phys. Chem. C 126, 11426, 2022; Lukens et al., Chemical Science, 2023; and Itoh et al., Journal of Luminescence, 2009).", "r²SCAN+U can choose the wrong magnetic order, or give one to a crystal that really has none."], "caution": "Some of these results are doubtful; see the notes after them.", "values": {"electron_mass_mₑ": 0.64, "electron_masses_by_direction_mₑ": {"at 9° from [101]": 0.63, "along b": 0.64, "at 2° from [10−1]": 0.67}, "electron_density_of_states_mass_mₑ": 0.85, "effective_density_of_conduction_states_at_300_K_per_cm3": 2e+19, "conduction_bottom_at": "zone-boundary point k = (0, 1, 0)", "distance_to_the_next_conduction_band_of_its_spin_eV": 0.81, "distance_to_the_conduction_bottom_of_the_other_spin_eV": 0.06, "hole_mass_mₑ": "over 50", "hole_masses_by_direction_mₑ": {"at 9° from [101]": "over 50", "at 15° from [10−1]": "over 50", "along b": "over 50"}, "hole_density_of_states_mass_mₑ": 23, "effective_density_of_valence_states_at_300_K_per_cm3": 2.8e+21, "valence_top_at": "Γ", "distance_to_the_next_valence_band_of_its_spin_eV": "over 3", "distance_to_the_valence_top_of_the_other_spin_eV": "over 3"}, "structure": {"cell": {"a": 6.146, "b": 10.646, "c": 6.83, "beta": 107.45}, "sites": [["Rb", "2a", 0, 0, 0], ["Rb", "4g", 0, 0.3328, 0], ["Ce", "2d", 0, 0.5, 0.5], ["Y", "4h", 0, 0.1666, 0.5], ["O", "4i", 0.214, 0, 0.6773], ["O", "8j", 0.2318, 0.3274, 0.6776]], "relaxed_in": "r²SCAN+U (U = 1 eV on Ce)", "starting_structure": "a calculated one from the Alexandria database"}, "ground_state": {"method": "r²SCAN+U", "program": "dft", "energy_above_hull_meV_per_atom": 7, "magnetic_order": "ferromagnetic", "kind_of_order_is_decided_in_this_method": false}, "notes_on_the_results": {"notes": ["The valence band comes within 0.02 eV of its top at the zone-boundary point k = (0, 1, 0) too.", "Holes, whose edge lies at Γ: 110 mₑ at 9° from [101], 590 at 15° from [10−1] and 2000 along b, with a harmonic mean of 270. Their band comes within 0.02 eV of that edge at the zone-boundary point k = (0, 1, 0), where the gap counts as direct. Their density-of-states mass, that of one band with both spins which would hold as many carriers as all their valleys do, is 22.9 mₑ. At the edge's own wavevector, the next band of its spin lies 3.03 eV lower. Among the states within 0.1 eV of the edge, that vertical distance is no smaller. The other spin's edge lies about 3.02 eV lower.", "The gap of these bands, 0.99 eV, is well under HSE06's, 2.44, so their edges may be other states than the real ones, or have other shapes.", "The conduction band may be cerium's 4f, which r²SCAN misplaces.", "The remaining notes are on the crystal's structure and ground state.", "The magnetic order is undecided, since the lowest states are too close to rank with confidence."], "on_the_method": {"known_error": "We have no test on magnets or on bands as narrow as its holes', whose masses depend strongly on the functional and the U, and whose real carriers often hop as small polarons."}}, "run_times": {"this_property": ["r²SCAN+U single point with band energies, 5 runs (12 atoms, 192 k-points, spin-polarised): from 45 s (bands at 77 k-points) to 95 s (bands at 320 k-points) on 16 vCPUs (Intel Xeon), summing to 5.8 min.", "BoltzTraP2, band interpolation and Boltzmann transport (12 atoms, 3 bands, 551 irreducible k-points): 6 s on 4 vCPUs (AMD EPYC).", "Together these used 93 vCPU-minutes."]}}